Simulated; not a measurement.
{"guest": "Zn", "face": "CsCl-type RuSi(110)", "about": "Zn in place of Ru, from the face inwards. That bears on whether it gathers at the face of a growing film of RuSi, or is buried in it. The face was cut from the crystal with a = 2.93 Å, with Ru and Si outermost.", "method": "Plane-wave PAW DFT in VASP 6.6.1, with its usual datasets at 450 eV. rev-vdW-DF2 made the structures, from the proposals of the learned potential PET-MAD. RPBE, BEEF-vdW and r²SCAN+rVV10 are single points on those, with all lengths scaled to each one's own lattice. The face is an ideal one, in a small cell with no other defect, and energies are electronic unless they say otherwise. The slab is Ru36Si36, 10.4 Å thick with its lowest 24 atoms held, in a cell of 0.73 nm² by 23.9 Å. Its k-mesh is 3×3 for structures and 4×4 shifted for energies, which are extrapolated from a Gaussian smearing of 0.2 eV, and have a dipole correction. The slab's runs have no spin, and each state was tested for a magnet from one start in rev-vdW-DF2. Against rev-vdW-DF2's, lengths are +0.6% in RPBE, +0.3% in BEEF-vdW, -0.6% in r²SCAN+rVV10. The guest is counted from solid Zn, and the atom that it replaces from solid Ru, which needn't be in equilibrium with this compound.", "search": "One Ru atom was replaced in each of 3 of its planes. At each site, PET-MAD relaxed 32 starts up to 1.5 Å off the site, and DFT the lowest one or two that stayed within 2.4 Å of it and left the other atoms on theirs. Any structure in which whole planes of the film had slid was set aside, even if lower, since these values are for the unfaulted film. The guest may be lower between the atoms, on top of the face, or where a neighbour has filled the site, none of which is sought here, and nor is any barrier.", "known_errors": ["Our check against measurements, mostly quoted ones, had only lone atoms in pure metals, with no halogen and only two on a lattice site. It added the interstitials' zero-point energies. For the deepest H's energy against the enthalpy of solution in the bulk, in 14 cases (H), rev-vdW-DF2 was off by a mean 0.11 eV (24% of their mean size), and by 21% in the changes between them, which met our mark. The first figure is 42% in RPBE, 52% in BEEF-vdW and 23% in r²SCAN+rVV10. For the face's state against the deepest, beside the enthalpy of segregation, in 15 cases (C, S, Si and H), rev-vdW-DF2 was off by a mean 0.29 eV (23% of their mean size), and by 56% in the changes between them, which missed our mark. The first figure is 25% in RPBE, 25% in BEEF-vdW and 30% in r²SCAN+rVV10. Those on a lattice site were off by 0.70 eV (50%) and 0.75 eV (79%), against measurements that we had marked beforehand as weak.", "In random samples, the differences between a case's states and tops moved by a mean 0.01 eV (1% of their mean size) and at most 0.10 eV, in 174 cases, with two more k-points each way in rev-vdW-DF2. Lone atoms' formation energies then moved by a mean 0.01 eV (1% of their mean size) and at most 0.14 eV, in 171 cases. The Bader charges' grid wasn't tested.", "Our DFT code, a second code with its own datasets, differed on the energies between states and tops by a mean 0.02 eV (1% of their mean size) and at most 0.14 eV, in 122 cases, and in r²SCAN+rVV10 by a mean 0.02 eV (1% of their mean size) and at most 0.15 eV, in 122 cases. It didn't repeat the formation energies.", "On lattice sites, a larger slab moved those differences in rev-vdW-DF2 by a mean 0.11 eV (13% of their mean size) and at most 0.53 eV, in 18 cases, and the formation energies by a mean 0.09 eV (5% of their mean size) and at most 0.59 eV, in 20 cases.", "Between the atoms, a larger slab moved those differences in rev-vdW-DF2 by a mean 0.08 eV (4% of their mean size) and at most 0.37 eV, in 9 cases, and the formation energies by a mean 0.05 eV (4% of their mean size) and at most 0.20 eV, in 9 cases.", "With three times the starts, on the same potential, 1 of 119 states and 1 of 15 tops were new or over 0.05 eV lower."], "sites": [{"site_under_the_outermost_atoms_Å": 0.2, "the_guest_lies": "in the site", "formation_energy_eV": {"rev-vdW-DF2": 1.03, "RPBE": 1.11, "BEEF-vdW": 1.17, "r²SCAN+rVV10": 1.31, "range": "0.28 eV, 24% of their mean size", "signs": "agree"}, "energy_over_that_at_4.2_Å_eV": {"rev-vdW-DF2": -1.73, "RPBE": -1.67, "BEEF-vdW": -1.71, "r²SCAN+rVV10": -1.79, "range": "0.12 eV, 7% of their mean size", "signs": "agree"}, "in_rev-vdW-DF2": {"move_off_the_site_Å": 0.45, "height_over_the_clean_face's_outermost_atoms_Å": 0.28, "nearest_neighbours_Å": {"Si": [2.65, 2.65, 2.72, 2.72, 2.85, 2.85], "Ru": [2.86, 2.86, 3.16, 3.16]}, "bader_charge_e": 0.29, "largest_move_of_a_film_atom_Å": 0.17, "it_and_its_neighbours_Å": "Zn 0.00 0.00 0.28; Si -1.48 -2.19 0.00; Si 1.48 2.19 0.00; Si 2.59 -0.77 -0.02; Si -2.60 0.77 -0.01; Si -0.50 1.40 -2.15; Si 0.50 -1.40 -2.15; Ru -0.97 2.66 -0.14; Ru 0.97 -2.66 -0.14; Ru -1.86 -0.66 -2.19; Ru 1.87 0.65 -2.19"}}, {"site_under_the_outermost_atoms_Å": 2.2, "the_guest_lies": "in the site", "formation_energy_eV": {"rev-vdW-DF2": 2.04, "RPBE": 2.12, "BEEF-vdW": 2.19, "r²SCAN+rVV10": 2.34, "range": "0.30 eV, 14% of their mean size", "signs": "agree"}, "energy_over_that_at_4.2_Å_eV": {"rev-vdW-DF2": -0.72, "RPBE": -0.66, "BEEF-vdW": -0.68, "r²SCAN+rVV10": -0.76, "range": "0.10 eV, 14% of their mean size", "signs": "agree"}, "in_rev-vdW-DF2": {"move_off_the_site_Å": 0.13, "height_over_the_clean_face's_outermost_atoms_Å": -2.08, "nearest_neighbours_Å": {"Si": [2.6, 2.6, 2.62, 2.62, 2.65, 2.65, 2.86, 2.86], "Ru": [2.68, 2.68, 2.89, 2.89, 2.93, 2.93]}, "bader_charge_e": 0.29, "largest_move_of_a_film_atom_Å": 0.32, "it_and_its_neighbours_Å": "Zn 0.00 0.00 -2.08; Si -1.48 -2.14 -2.10; Si 1.48 2.14 -2.10; Si 2.52 -0.72 -2.11; Si -2.52 0.72 -2.11; Si 0.50 -1.41 -4.27; Si -0.50 1.41 -4.27; Ru -1.81 -0.65 -0.22; Ru 1.81 0.65 -0.22; Si -0.57 1.59 0.22; Si 0.57 -1.59 0.22; Ru -0.97 2.72 -2.21; Ru 0.97 -2.72 -2.21; Ru 1.90 0.67 -4.20; Ru -1.91 -0.67 -4.20"}}, {"site_under_the_outermost_atoms_Å": 4.2, "the_guest_lies": "in the site", "formation_energy_eV": {"rev-vdW-DF2": 2.76, "RPBE": 2.78, "BEEF-vdW": 2.88, "r²SCAN+rVV10": 3.1, "range": "0.34 eV, 12% of their mean size", "signs": "agree"}, "in_rev-vdW-DF2": {"move_off_the_site_Å": 0.06, "height_over_the_clean_face's_outermost_atoms_Å": -4.19, "nearest_neighbours_Å": {"Si": [2.6, 2.6, 2.61, 2.61, 2.63, 2.63, 2.66, 2.67], "Ru": [2.79, 2.79, 2.9, 2.9, 2.92, 2.92]}, "bader_charge_e": 0.26, "largest_move_of_a_film_atom_Å": 0.12, "it_and_its_neighbours_Å": "Zn 0.00 0.00 -4.19; Si -1.49 -2.13 -4.21; Si 1.49 2.13 -4.21; Si 2.51 -0.72 -4.21; Si -2.51 0.72 -4.21; Si 0.50 -1.42 -6.35; Si -0.50 1.42 -6.35; Si -0.51 1.43 -2.00; Si 0.51 -1.43 -2.00; Ru -1.89 -0.67 -2.25; Ru 1.89 0.67 -2.24; Ru 0.97 -2.73 -4.24; Ru -0.97 2.73 -4.24; Ru 1.92 0.68 -6.28; Ru -1.92 -0.68 -6.28"}}], "run_times": ["rev-vdW-DF2 single points on a crystal at several volumes in VASP, 3 runs (2 atoms): 370 to 471 s each on 16 vCPUs (AMD EPYC).", "RPBE single points on a crystal at several volumes in VASP, 3 runs (2 atoms): 31 to 47 s each on 16 vCPUs (AMD EPYC).", "BEEF-vdW single points on a crystal at several volumes in VASP, 3 runs (2 atoms): 263 to 431 s each on 16 vCPUs (AMD EPYC, Intel Xeon).", "r²SCAN+rVV10 single points on a crystal at several volumes in VASP, 3 runs (2 atoms): 89 to 166 s each on 16 vCPUs (AMD EPYC).", "a search with the learned potential PET-MAD, 4 runs (72 atoms): 45 to 86 s each on 16 vCPUs (AMD EPYC, Intel Xeon).", "rev-vdW-DF2 relaxation of a slab in VASP, with the learned potential PET-MAD choosing the steps, 5 runs (72 atoms): 777 to 1,193 s each on 16 vCPUs (AMD EPYC, Intel Xeon).", "rev-vdW-DF2 single point on a slab in VASP, with Bader's charges by critic2, 4 runs (72 atoms): 593 to 889 s each on 16 vCPUs (AMD EPYC).", "RPBE, BEEF-vdW and r²SCAN+rVV10 single points on a slab in VASP, 4 runs (72 atoms): 2,939 to 4,254 s each on 16 vCPUs (AMD EPYC, Intel Xeon).", "rev-vdW-DF2 test for spin in VASP, 4 runs (72 atoms): 1,084 to 4,299 s each on 16 vCPUs (AMD EPYC, Intel Xeon)."]}